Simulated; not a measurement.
{"formula": "UO2(OH)2", "space_group": "Cmce", "property": "infrared spectrum", "method": {"name": "r²SCAN+rVV10, from the harmonic vibrations at Γ and the Born charges, with the response to a field in r²SCAN", "program": "dft", "known_error": "In our tests of r²SCAN on 200 measured infrared and Raman lines of 41 crystals, half of the frequencies were within 1.6% and nine in ten within 7%, soft ones worst, but no intensity was compared with a measurement."}, "notes": ["By symmetry, the optical modes are 6Ag + 3B1g + 3B2g + 6B3g, seen in Raman spectra alone; 7B1u + 7B2u + 3B3u, seen in infrared spectra alone; and 4Au, seen in neither.", "Only a few kinds of bond are examined in naming a mode's motion, so it may also stretch others.", "The lines are at their harmonic, transverse frequencies. Stability away from Γ wasn't calculated. Intensities are areas, averaged over directions and for a mole of the formula as it's written. A relative one has the largest as 100, and is null where symmetry forbids the line. Brackets give the direction of the field that is absorbed. Only the main shares of the kinetic energy are given.", "In our test on UO₂F₂, two programs' U–O stretches differed by 5 to 7%.", "Harmonic stretches of bonds to H lie several per cent above the real ones.", "The values leave out spin–orbit coupling.", "The remaining notes are on the crystal's structure and ground state.", "Where empty 5f levels set the gap, that in r²SCAN+rVV10 can be far narrower than a hybrid functional's, and we haven't tested it against measurement.", "With spin–orbit coupling a gap in r²SCAN+rVV10 is usually too narrow, so it needn't be nearer the real one than the gap without."], "structure": {"cell": {"a": 4.211, "b": 10.221, "c": 6.83}, "sites": [["U", "4a", 0, 0, 0], ["O", "8f", 0, 0.0707, 0.3501], ["O", "8f", 0, 0.1618, 0.9004], ["H", "8f", 0, 0.1665, 0.3548]], "relaxed_in": "r²SCAN+rVV10", "starting_structure": "a calculated one from the Materials Project"}, "values": {"infrared_active_lines": 17, "strongest_line_cm-1": 3460, "its_intensity_km_per_mol": 3735, "total_intensity_km_per_mol": 6958, "highest_polar_longitudinal_frequency_cm-1": 3561, "lines": [{"frequency_cm-1": 54, "symmetry": "B1u (∥ c)", "relative_intensity": 0, "raman_active": false, "kinetic_energy": "U 82%, O 17%"}, {"frequency_cm-1": 97, "symmetry": "Au", "relative_intensity": null, "raman_active": false, "kinetic_energy": "U 93%"}, {"frequency_cm-1": 131, "symmetry": "B2u (∥ b)", "relative_intensity": 0, "raman_active": false, "kinetic_energy": "U 84%, O 16%"}, {"frequency_cm-1": 162, "symmetry": "B3g", "relative_intensity": null, "raman_active": true, "kinetic_energy": "O 100%"}, {"frequency_cm-1": 171, "symmetry": "B1g", "relative_intensity": null, "raman_active": true, "kinetic_energy": "O 100%"}, {"frequency_cm-1": 184, "symmetry": "Ag", "relative_intensity": null, "raman_active": true, "kinetic_energy": "O 99%"}, {"frequency_cm-1": 207, "symmetry": "B1u (∥ c)", "relative_intensity": 0, "raman_active": false, "kinetic_energy": "O 94%"}, {"frequency_cm-1": 227, "symmetry": "B3u (∥ a)", "relative_intensity": 5, "raman_active": false, "kinetic_energy": "O 86%"}, {"frequency_cm-1": 237, "symmetry": "B2g", "relative_intensity": null, "raman_active": true, "kinetic_energy": "O 100%"}, {"frequency_cm-1": 249, "symmetry": "B1u (∥ c)", "relative_intensity": 12, "raman_active": false, "kinetic_energy": "O 79%, U 18%", "motion": "shifts OH groups"}, {"frequency_cm-1": 265, "symmetry": "B1g", "relative_intensity": null, "raman_active": true, "kinetic_energy": "O 96%", "motion": "shifts OH groups"}, {"frequency_cm-1": 267, "symmetry": "B2u (∥ b)", "relative_intensity": 1, "raman_active": false, "kinetic_energy": "O 88%"}, {"frequency_cm-1": 269, "symmetry": "Au", "relative_intensity": null, "raman_active": false, "kinetic_energy": "O 94%"}, {"frequency_cm-1": 271, "symmetry": "B3u (∥ a)", "relative_intensity": 15, "raman_active": false, "kinetic_energy": "O 90%", "motion": "shifts OH groups"}, {"frequency_cm-1": 274, "symmetry": "B3g", "relative_intensity": null, "raman_active": true, "kinetic_energy": "O 93%", "motion": "shifts OH groups"}, {"frequency_cm-1": 306, "symmetry": "B1u (∥ c)", "relative_intensity": 0, "raman_active": false, "kinetic_energy": "O 89%", "motion": "shifts OH groups"}, {"frequency_cm-1": 329, "symmetry": "B2u (∥ b)", "relative_intensity": 0, "raman_active": false, "kinetic_energy": "O 92%", "motion": "shifts OH groups"}, {"frequency_cm-1": 352, "symmetry": "Ag", "relative_intensity": null, "raman_active": true, "kinetic_energy": "O 96%", "motion": "shifts OH groups"}, {"frequency_cm-1": 386, "symmetry": "B2u (∥ b)", "relative_intensity": 0, "raman_active": false, "kinetic_energy": "O 83%", "motion": "shifts OH groups"}, {"frequency_cm-1": 436, "symmetry": "B3g", "relative_intensity": null, "raman_active": true, "kinetic_energy": "O 95%", "motion": "shifts OH groups"}, {"frequency_cm-1": 469, "symmetry": "Ag", "relative_intensity": null, "raman_active": true, "kinetic_energy": "O 95%", "motion": "shifts OH groups"}, {"frequency_cm-1": 490, "symmetry": "Au", "relative_intensity": null, "raman_active": false, "kinetic_energy": "O 94%", "motion": "shifts OH groups"}, {"frequency_cm-1": 497, "symmetry": "B2g", "relative_intensity": null, "raman_active": true, "kinetic_energy": "O 93%", "motion": "shifts OH groups"}, {"frequency_cm-1": 793, "symmetry": "B1u (∥ c)", "relative_intensity": 6, "raman_active": false, "kinetic_energy": "H 93%", "motion": "turns OH groups"}, {"frequency_cm-1": 798, "symmetry": "B3g", "relative_intensity": null, "raman_active": true, "kinetic_energy": "O 66%, H 34%", "motion": "stretches U–O"}, {"frequency_cm-1": 826, "symmetry": "Ag", "relative_intensity": null, "raman_active": true, "kinetic_energy": "O 55%, H 45%"}, {"frequency_cm-1": 847, "symmetry": "B3u (∥ a)", "relative_intensity": 9, "raman_active": false, "kinetic_energy": "H 96%", "motion": "turns OH groups"}, {"frequency_cm-1": 852, "symmetry": "B2u (∥ b)", "relative_intensity": 2, "raman_active": false, "kinetic_energy": "H 85%", "motion": "turns OH groups"}, {"frequency_cm-1": 853, "symmetry": "B3g", "relative_intensity": null, "raman_active": true, "kinetic_energy": "H 60%, O 40%", "motion": "turns OH groups"}, {"frequency_cm-1": 858, "symmetry": "Ag", "relative_intensity": null, "raman_active": true, "kinetic_energy": "H 51%, O 49%"}, {"frequency_cm-1": 859, "symmetry": "B1g", "relative_intensity": null, "raman_active": true, "kinetic_energy": "H 96%", "motion": "turns OH groups"}, {"frequency_cm-1": 863, "symmetry": "B1u (∥ c)", "relative_intensity": 6, "raman_active": false, "kinetic_energy": "O 86%", "motion": "stretches U–O"}, {"frequency_cm-1": 906, "symmetry": "B2u (∥ b)", "relative_intensity": 27, "raman_active": false, "kinetic_energy": "O 80%", "motion": "stretches U–O"}, {"frequency_cm-1": 958, "symmetry": "Au", "relative_intensity": null, "raman_active": false, "kinetic_energy": "H 94%", "motion": "turns OH groups"}, {"frequency_cm-1": 973, "symmetry": "B2g", "relative_intensity": null, "raman_active": true, "kinetic_energy": "H 93%", "motion": "turns OH groups"}, {"frequency_cm-1": 3450, "symmetry": "B1u (∥ c)", "relative_intensity": 3, "raman_active": false, "kinetic_energy": "H 94%", "motion": "stretches O–H"}, {"frequency_cm-1": 3454, "symmetry": "B3g", "relative_intensity": null, "raman_active": true, "kinetic_energy": "H 94%", "motion": "stretches O–H"}, {"frequency_cm-1": 3459, "symmetry": "Ag", "relative_intensity": null, "raman_active": true, "kinetic_energy": "H 94%", "motion": "stretches O–H"}, {"frequency_cm-1": 3460, "symmetry": "B2u (∥ b)", "relative_intensity": 100, "raman_active": false, "kinetic_energy": "H 94%", "motion": "stretches O–H"}]}, "ground_state": {"method": "r²SCAN+rVV10", "program": "dft", "energy_above_hull_meV_per_atom": 0, "magnetic_order": "none"}, "notes_on_the_results": {"notes": ["The Born charges, as means over directions and each element's atoms, are 5.23 for U, −1.63 for O and 0.65 for H. A line's dipole needn't follow from the mean Born charges, since their principal values run from −2.92 to −0.66 for O and from 0.26 to 1.40 for H."]}, "run_times": {"this_property": ["r²SCAN+rVV10 finite-difference Γ-point phonons with their ground state (14 atoms, 120 k-points): 4.2 min on 16 vCPUs (AMD EPYC).", "r²SCAN DFPT permittivity and Born charges with their ground state (14 atoms, 120 k-points, 480-point k-mesh for the field's response in a reduced basis, 672-point k-mesh for the sum of the electric susceptibility): 2.1 min on 16 vCPUs (AMD EPYC).", "Together these used 1.7 vCPU-hours."]}}